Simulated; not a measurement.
{"conductor": "HfN (rock salt)", "space_group": "Fm-3m (225)", "shape": "a free-standing wire along [110]", "atoms_in_the_bare_cut's_repeat": "Hf2N2", "nominal_diameter_nm_at_r²SCAN's_lattice": 0.43, "series": ["The wires of HfN (rock salt) along [110]"], "about": "The ballistic conductance counts the channels that are open along the current, with the atoms at rest. It's the most that this perfect periodic structure could pass, with ideal contacts, and isn't a resistivity: a real line conducts far less once it's longer than a mean free path, and roughness can scatter its surface's states most.", "method": "Plane-wave PAW DFT in VASP, in r²SCAN, PBEsol and RPBE, at 450 eV, with the datasets N and Hf_pv, about 11 Å of vacuum and no dipole correction. The structure is r²SCAN's, and in PBEsol and RPBE it's scaled evenly to that method's own bulk volume, without being relaxed again. The self-consistent run, which gives the work function, has a Gaussian smearing of 0.06 eV, and k-points that span 60 Å or more. In its fixed potential we took the bands and their slopes at 88 k-points in r²SCAN, on a mesh that is 5 times as fine near the Fermi level. Our own script then continued each level linearly across its cell of that mesh, found the chemical potential at 300 K, and averaged the number of open channels over the electrons' energies. The bulk's values are calculated likewise, along the same direction. The nominal diameter and cross-section are those of a cylinder that holds the conductor's atoms at the bulk's mean volume for an atom. The excess energy is at 0 K, over as much of the bulk crystal as its atoms make. 1 fΩ m² is 10⁻¹⁵ Ω m², and one quantum is 77.5 µS.", "structure_found_by": "Of the round cuts of about this diameter through the crystal, we took the one that breaks the fewest bonds for its girth and keeps near the formula, by a count of bonds and not by DFT. It keeps r²SCAN's bulk lattice along its axis, in the shortest repeat. PBEsol relaxed all its atoms, both as cut and from a shaken start with no symmetry. The shaken one ended no lower, to within 4 meV, so r²SCAN then relaxed the other. Longer repeats and other packings weren't searched, so it needn't be the lowest form, and a real wire might reconstruct or break up. r²SCAN's relaxation has 0.1 eV of smearing, and k-points that span 80 Å or more. With those it also tried a start with parallel moments and one with mixed signs. The cell is 0.444 eV lower with moments, so it was relaxed again with them, and the other methods start from those. Each method's final run also started from larger moments, whose state is taken, with no further relaxation, if it's over 3 meV lower. r²SCAN was also searched again with its final run's settings, from parallel and mixed moments, and the lowest settled state is taken if it's over 3 meV lower, in that method alone and with no further relaxation. Another magnetic order may be lower still.", "tests": "Our sums gave free electrons' exact conductance within 1% in one, two and three dimensions, but they can miscount at a node or a small gap, usually upwards, unless the mesh there is very fine. Several metals' bulk conductances are within about 1% of those that a second code, our DFT code, gave by another method, and CoSi's and CuAl2's within 3%. A finer mesh moved most tested bulks' by at most about 1%. In six wires, of Cu, Ru, Mo, NiAl, CoSi and NbAs, a cutoff of 600 eV, 5 Å more vacuum or denser k-points in the self-consistent run moved r²SCAN's conductance by at most 1.3%, its excess energy by 0.2% and its work function by 0.09 eV (2%). Two other settings matter more. ", "lab_check": "The conductance hasn't been checked against measurements. The work functions missed our check, on 24 clean faces of ten elements, in films of 1.5 nm or more, against Derry, Kern and Worth's recommended values (as arXiv:1902.07811 quotes them). On average r²SCAN's were 0.28 eV (5.9%) off, PBEsol's 0.20 eV (4.2%) and RPBE's 0.41 eV (8.7%), mostly too low, where our mark was 5%. Their changes between faces were 38 to 43% off, against a mark of 35%, though about 89% had the right sign.", "doubts": ["Some of these results are doubtful; see the notes after them."], "results": {"r²SCAN": {"ballistic_conductance_along": {"[110]": {"in_quanta_of_2e2_over_h": 0.0, "per_area_of_the_cross_section_per_fOhm_m2": 0.0, "the_bulk's_per_fOhm_m2": 1.15, "over_the_bulk's": 0.0, "quanta_with_the_chemical_potential_shifted_by_eV": {"-0.2": 0.0, "-0.1": 0.0, "+0.1": 0.0, "+0.2": 0.0}, "conductivity_over_the_bulk's_if_all_states_had_one_lifetime": 0.0}}, "gap_eV": 0.99, "density_of_states_at_the_chemical_potential_per_eV_and_atom_of_the_conductor": 0.0, "the_bulk's_density_of_states": 0.293, "excess_energy_eV_per_atom": 1.68, "excess_energy_per_nominal_surface_J_m2": 2.51, "moments_in_the_atoms'_spheres_muB": {"least": -0.34, "most": 0.34, "sum": 0.0}}, "PBEsol": {"lengths_scaled_by": 0.9955, "ballistic_conductance_along": {"[110]": {"in_quanta_of_2e2_over_h": 0.0005, "per_area_of_the_cross_section_per_fOhm_m2": 0.0003, "the_bulk's_per_fOhm_m2": 1.17, "over_the_bulk's": 0.0002, "quanta_with_the_chemical_potential_shifted_by_eV": {"-0.2": 0.466, "-0.1": 0.0128, "+0.1": 0.0121, "+0.2": 0.37}, "conductivity_over_the_bulk's_if_all_states_had_one_lifetime": 0.0}}, "gap_eV": 0.43, "density_of_states_at_the_chemical_potential_per_eV_and_atom_of_the_conductor": 0.0006, "the_bulk's_density_of_states": 0.297, "work_function_eV": 3.67, "excess_energy_eV_per_atom": 1.838, "excess_energy_per_nominal_surface_J_m2": 2.78, "moments_in_the_atoms'_spheres_muB": {"least": -0.33, "most": 0.33, "sum": 0.0}, "another_state_of_the_spins": {"from": "the relaxation's own state, so the values above are from larger starting moments", "the_cell's_energy_over_the_state_above_eV": 0.18, "moments_muB": "none", "conductance_per_area_per_fOhm_m2": {"[110]": 2.15}}}, "RPBE": {"lengths_scaled_by": 1.0108, "ballistic_conductance_along": {"[110]": {"in_quanta_of_2e2_over_h": 0.0017, "per_area_of_the_cross_section_per_fOhm_m2": 0.0009, "the_bulk's_per_fOhm_m2": 1.13, "over_the_bulk's": 0.0008, "quanta_with_the_chemical_potential_shifted_by_eV": {"-0.2": 1.15, "-0.1": 0.0398, "+0.1": 0.0413, "+0.2": 0.674}, "conductivity_over_the_bulk's_if_all_states_had_one_lifetime": 0.0001}}, "gap_eV": 0.39, "density_of_states_at_the_chemical_potential_per_eV_and_atom_of_the_conductor": 0.0022, "the_bulk's_density_of_states": 0.315, "work_function_eV": 3.69, "excess_energy_eV_per_atom": 1.419, "excess_energy_per_nominal_surface_J_m2": 2.08, "moments_in_the_atoms'_spheres_muB": {"least": -0.32, "most": 0.32, "sum": 0.0}}, "PBEsol+SOC": {"no_result": "It's magnetic in PBEsol, and we added spin–orbit coupling only where there are no moments."}}, "agreement_on_the_conductance_per_area": {"[110]": {"range_across_methods_as_percent_of_their_mean": 229, "it_is": "below the bulk's in every method"}}, "inside_the_wire": {"about": "In r²SCAN.", "a_bond_joins_atoms_of_the_ideal_cut_within_A": 2.7, "percent_of_the_bulk's_bonds_lost": 50, "mean_change_in_a_bond's_length_percent": -10.6, "widest_distance_across_between_nuclei_A": 2.5, "percent_of_atoms_that_lost_a_bond": 100}, "structure_in_r²SCAN": {"repeat_A": [[3.1866, 0.0, 0.0]], "currents'_directions": {"[110]": [1.0, 0.0, 0.0]}, "atoms_A": [["Hf", 0.0, 2.955, 4.818], ["N", 1.593, 2.361, 5.904], ["Hf", 1.593, 3.945, 7.134], ["N", 0.0, 4.539, 6.048]], "their_moments_muB": [-0.34, -0.02, 0.34, 0.02]}, "notes_on_the_results": {"doubts": ["It has moments in r²SCAN, unlike the bulk in these runs. r²SCAN tends to overestimate a metal's moments, so they may be too large or spurious.", "In r²SCAN, PBEsol and RPBE it has a gap, so only thermal carriers conduct, and their number is very unsure, as these functionals usually underestimate gaps. The work function is then counted from within that gap.", "In PBEsol two starts ended in different states of the spins. "]}, "run_times": ["r²SCAN relaxation of a bulk crystal, in VASP, 2 runs (2 atoms): 39 to 47 s each on 16 vCPUs (AMD EPYC, Intel Xeon).", "r²SCAN bands of a bulk crystal, in VASP (2 atoms): 215 s on 16 vCPUs (AMD EPYC).", "PBEsol relaxation of a bulk crystal, in VASP, 2 runs (2 atoms): 14 to 15 s each on 16 vCPUs (AMD EPYC, Intel Xeon).", "PBEsol bands of a bulk crystal, in VASP (2 atoms): 119 s on 16 vCPUs (AMD EPYC).", "RPBE relaxation of a bulk crystal, in VASP, 2 runs (2 atoms): 7 to 13 s each on 16 vCPUs (AMD EPYC).", "RPBE bands of a bulk crystal, in VASP (2 atoms): 96 s on 16 vCPUs (Intel Xeon).", "PBEsol bands with spin–orbit coupling of a bulk crystal, in VASP (2 atoms): 427 s on 16 vCPUs (Intel Xeon).", "PBEsol relaxation of a wire, in VASP, 2 runs (4 atoms): 36 to 56 s each on 16 vCPUs (AMD EPYC).", "r²SCAN relaxation of a wire, in VASP, 2 runs (4 atoms): 105 to 266 s each on 16 vCPUs (AMD EPYC).", "r²SCAN single point of a wire, in VASP, 5 runs (4 atoms): 81 to 147 s each on 16 vCPUs (AMD EPYC, Intel Xeon).", "r²SCAN bands of a wire, in VASP (4 atoms): 362 s on 16 vCPUs (Intel Xeon).", "r²SCAN single point of a bulk crystal, in VASP (2 atoms): 72 s on 16 vCPUs (Intel Xeon).", "PBEsol bands of a wire, in VASP, 2 runs (4 atoms): 158 to 185 s each on 16 vCPUs (AMD EPYC).", "PBEsol single point of a wire, in VASP (4 atoms): 43 s on 16 vCPUs (Intel Xeon).", "PBEsol single point of a bulk crystal, in VASP (2 atoms): 35 s on 16 vCPUs (AMD EPYC).", "RPBE bands of a wire, in VASP (4 atoms): 162 s on 16 vCPUs (AMD EPYC).", "RPBE single point of a wire, in VASP (4 atoms): 42 s on 16 vCPUs (AMD EPYC).", "RPBE single point of a bulk crystal, in VASP (2 atoms): 36 s on 16 vCPUs (Intel Xeon)."]}